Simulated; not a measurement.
{"formula": "CaCuP2", "space_group": "Fmm2", "property": "orbital make-up of the electronic states", "method": {"name": "r²SCAN, with Löwdin's projections of the states", "program": "our DFT code", "known_error": "In our tests on 61 crystals, our DFT code and VASP agreed within 0.05 eV on a centre and 1 point on a share nine times in ten, but another choice of orbitals often changes a share by 10 to 60% of itself, and typically moves a centre by 0.1 eV, or by 0.3 for an early metal's d and 0.7 for a metal's p."}, "notes": ["Our DFT code projects the states on free atoms' orbitals, made orthogonal by Löwdin's method, and our own script averages over energy, so counts and shares are approximate.", "A shell's centre is the mean energy of the middle 80% of its filled states, over all its element's atoms, and its marks are the means around their 10% and 90% points. Its count includes its share of the bonds, so a formally empty shell has one too.", "Energies are from the Fermi level, and states are counted down to −12 eV, or −17 for P 3p. A shell may have gaps between its marks, so its centre is a mean and needn't be a level. Weight in a distant band can pull a mark far out, and the centre too.", "Densities of states are of both spins, and are converged to about 5%, except beside narrow peaks and in dips. Those at the Fermi level are averaged over about 0.1 eV, so beside a steep edge they take in its tail.", "The rest of the states lies in shells that aren't named, such as most elements' outer s, or in no orbital, as between the atoms. Most metals' empty p shells aren't projected on, so their neighbours' counts and shares take in part of that weight.", "The empty d shell of Ca is projected on for the shares, and not for the counts.", "The d shell of Ca is wide enough to take in part of the neighbours' states, so its weight at the Fermi level can be too high."], "values": {"filled_shells": {"Cu 3d": {"electrons_per_atom": 9.7, "centre_eV": -3.27, "lower_mark_eV": -4.7, "upper_mark_eV": -1.6}, "P 3p": {"electrons_per_atom": 4.1, "centre_eV": -3.06, "lower_mark_eV": -6.2, "upper_mark_eV": -0.5}}, "states_at_the_fermi_level_per_eV_per_atom": 0.42, "mean_states_per_eV_per_atom_in_ranges_from_the_fermi_level": {"−1.5 to 0 eV": 0.64, "−0.3 to 0 eV": 0.53, "0 to 0.3 eV": 0.34, "0 to 1.5 eV": 0.2}, "shares_at_the_fermi_level_percent": {"P 3p": 61, "Cu 3d": 20, "Ca 3d": 12, "the rest": 6}, "states_at_the_fermi_level_per_eV_per_atom_of_its_element": {"Ca 3d": 0.2, "Cu 3d": 0.34, "P 3p": 0.51}}, "structure": {"cell": {"a": 5.306, "b": 20.73, "c": 5.224}, "sites": [["Ca", "8c", 0, 0.1164, 0], ["Cu", "8b", 0.25, 0.25, 0.2486], ["P", "8c", 0, 0.1813, 0.4987], ["P", "8d", 0.2065, 0, 0.7186]], "relaxed_in": "r²SCAN", "starting_structure": "a calculated one from the Alexandria database"}, "ground_state": {"method": "r²SCAN", "program": "our DFT code", "energy_above_hull_meV_per_atom": 97, "magnetic_order": "none"}, "notes_on_the_results": {"notes": ["Within 1.5 eV of the Fermi level the density of states, per eV and atom and averaged over about 0.1 eV, is highest (0.80) at −1.35 eV. It stays above half of that from −1.68 to +0.03 eV, which reaches beyond those 1.5 eV. Within 1.5 eV of the Fermi level it is lowest (0.077) at +1.40 eV."]}, "run_times": {"this_property": ["Our DFT code, r²SCAN single point with density of states, 2 runs (8 atoms, 10×10×10 k-mesh, 18×18×18 k-mesh for the density of states): 67 to 75 s each on 16 vCPUs (Intel Xeon).", "Of these, the runs added for the analysis of the shells (methods run: r²SCAN) used 18 vCPU-minutes.", "Of these, the runs added for the analysis of the Fermi level (methods run: r²SCAN) used 20 vCPU-minutes.", "A calculation may also rest on runs that weren't added for it."]}}